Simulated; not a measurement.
{"formula": "AcTc2O8Br", "space_group": "C2/m", "property": "refractive index and optical absorption", "method": {"name": "r²SCAN by independent particles, moved to HSE06's gap, without excitons, local fields, phonons or spin–orbit coupling", "program": "dft", "known_error": "In our tests on 54 crystals with direct gaps over 1.2 eV, it missed the refractive index measured below the gap by 3% on average, while Abbe numbers were about a quarter too high, and absorption near the edge was often only half the measured."}, "notes": ["The onsets share the error of HSE06's gap. In our tests on 25 oxides of early transition metals to which it gave 2 to 4 eV, HSE06 missed the measured gap, mostly an edge of absorption, by 0.4 eV on average, and was usually too wide.", "The remaining notes are on the crystal's structure and ground state.", "The gap in r²SCAN is typically 20 to 30% too narrow, by our tests.", "With spin–orbit coupling a gap in r²SCAN is usually too narrow, so it needn't be nearer the real one than the gap without."], "caution": "Some of these results are doubtful; see the notes after them.", "structure": {"cell": {"a": 12.283, "b": 7.04, "c": 6.17, "beta": 95.27}, "sites": [["Ac", "2a", 0, 0, 0], ["Tc", "4i", 0.3225, 0, 0.776], ["O", "4i", 0.2005, 0, 0.8924], ["O", "4i", 0.298, 0, 0.5033], ["O", "8j", 0.1035, 0.3007, 0.1421], ["Br", "2c", 0, 0, 0.5]], "relaxed_in": "r²SCAN", "starting_structure": "a calculated one from the Alexandria database"}, "values": {"refractive_index_at_long_wavelengths": 1.92, "electronic_permittivity": 3.7, "refractive_index_at_589_nm": 2.01, "refractive_index_at_589_nm_by_polarisation": {"along b": 1.98, "at 30° from a": 2.01, "at 35° from c": 2.03}, "birefringence_at_long_wavelengths": 0.051, "birefringence_at_589_nm": 0.046, "abbe_number": 13, "onset_of_direct_absorption_at_1_per_μm_eV": 3.18, "onset_above_band_gap_eV": 0.13, "onset_of_direct_absorption_at_10_per_μm_eV": 3.31, "direct_absorption_at_589_nm_per_μm": 0, "efficiency_of_an_ideal_solar_cell_0.5_μm_thick_by_direct_absorption_percent": 2.9}, "ground_state": {"method": "r²SCAN", "program": "dft", "energy_above_hull_meV_per_atom": 0, "magnetic_order": "none"}, "notes_on_the_results": {"notes": ["Every transition is moved up by 0.71 eV, which makes the least direct gap 3.11 eV, as in HSE06. The band gap in HSE06 is 3.05 eV, and without phonons nothing is absorbed between the two.", "The transition across r²SCAN's least direct gap, at Γ, is weak: its Kane energy 2|p|²/m is 0.04 eV, as a mean over polarisations. The first transition at that point whose mean Kane energy is 1 eV or more lies 2.21 eV higher.", "The polarisations' onsets lie close together: their spread, from where one reaches 1 per μm to where all do, is 0.02 eV.", "Up to 10 eV, the mean ε₂, smoothed by 0.1 eV, has peaks of 1.8 at 3.4 eV, 6.9 at 5.2 eV, 4.6 at 7.5 eV and 4.9 at 8.6 eV.", "Sunlight (AM1.5G) offers 1.6 mA/cm² above the band gap of 3.05 eV, of which a film 500 nm thick on a mirror, with no reflection at its front, absorbs 1.1 by direct transitions. With only the radiative loss of a perfect absorber with that gap, a film's efficiency would be 2.9%.", "Spin–orbit coupling, which is left out, narrows the least direct gap by 0.14 eV, and may move the onsets by as much."]}, "run_times": {"this_property": ["HSE06 single point with band energies (12 atoms, 48 k-points, bands at 4 k-points): 56 s on 16 vCPUs (Intel Xeon).", "r²SCAN single point with independent-particle optics, 2 runs (12 atoms, 72 k-points): 46 s (1 k-point for the optics, 43 empty bands) and 12 min (73 empty bands, k·p interpolation between the k-points) on 4 vCPUs (Intel Xeon).", "Together these used 68 vCPU-minutes."]}}